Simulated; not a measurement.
{"formula": "Sn5Bi", "space_group": "P6/mmm", "property": "Mössbauer parameters", "of": {"nucleus": "119Sn"}, "method": {"name": "r²SCAN", "program": "dft", "known_error": "In our tests its isomer shifts missed 27 measured ones by 0.12 mm/s on average, and its splittings were typically a quarter off, and too large for tin(II)."}, "notes": ["The parameters are for atoms at rest. Velocities are for the γ ray of 23.87 keV. The splitting has the sign of eQVzz, for the excited level's tabulated quadrupole moment Q of −132 mb (Stone, IAEA, INDC(NDS)-0833, 2021). A site's number counts its element's sites in the structure's order.", "The isomer shift is against CaSnO₃ or SnO₂, from the density at the nucleus by a straight line that is fitted to the measured shifts of 27 sites. How well it ranks similar crystals hasn't been tested.", "Spin–orbit coupling is left out, which can move the gradients at and beside Sn and Bi. In our tests it moved some heavy elements' by next to nothing, and Bi's in Bi₂Se₃ by over half.", "The remaining notes are on the crystal's structure and ground state.", "r²SCAN puts grey tin, the reference for Sn, about 0.1 eV per atom too far below white tin, the metal (against the real difference in Mehl et al., arXiv:2010.07168). So a metal's formation energy can be about 0.1 eV too high for each Sn atom, as our fit to measured intermetallics also finds, with a wide scatter. That changes its energy above the hull only where elemental Sn is a competing phase."], "structure": {"cell": {"a": 5.679, "c": 6.183}, "sites": [["Sn", "1a", 0, 0, 0], ["Sn", "2c", "1/3", "2/3", 0], ["Sn", "2d", "1/3", "2/3", 0.5], ["Bi", "1b", 0, 0, 0.5]], "relaxed_in": "r²SCAN", "starting_structure": "a calculated one from the Alexandria database"}, "values": {"sites": {"Sn1": {"isomer_shift_mm_per_s": 2.69, "quadrupole_splitting_mm_per_s": 0.17, "Vzz_1e21_V_per_m2": -2.07, "asymmetry": 0, "Vzz_axis": "along c (towards a neighbouring Bi)"}, "Sn2": {"isomer_shift_mm_per_s": 2.62, "quadrupole_splitting_mm_per_s": 0.59, "Vzz_1e21_V_per_m2": -7.12, "asymmetry": 0, "Vzz_axis": "along c (towards a neighbouring Sn)"}, "Sn3": {"isomer_shift_mm_per_s": 2.66, "quadrupole_splitting_mm_per_s": 0.75, "Vzz_1e21_V_per_m2": -9.08, "asymmetry": 0, "Vzz_axis": "along c (towards a neighbouring Sn)"}}, "mean_isomer_shift_mm_per_s": 2.65}, "ground_state": {"method": "r²SCAN", "program": "dft", "energy_above_hull_meV_per_atom": 148, "magnetic_order": "none"}, "notes_on_the_results": {"notes": ["At Sn1, a coarser mesh of k-points changes the quadrupole splitting by 0.03 mm/s.", "By Löwdin's projections, Sn1's valence shell holds 1.64 s and 2.34 p electrons, of which the p orbital along the axis of Vzz holds 0.79 electrons, and the two across it 0.78 each on average; Sn2's valence shell holds 1.60 s and 2.39 p electrons, of which the p orbital along the axis of Vzz holds 0.85 electrons, and the two across it 0.77 each on average; Sn3's valence shell holds 1.63 s and 2.39 p electrons, of which the p orbital along the axis of Vzz holds 0.86 electrons, and the two across it 0.76 each on average. These counts move charge from anions to cations, so they compare only between sites with like neighbours, and to about 0.03 electron. In our tests an imbalance of under 0.2 electron followed the gradient poorly. In a few test crystals an s electron was worth about +3.6 mm/s of shift, and a p electron −0.4."]}, "run_times": {"this_property": ["r²SCAN single point with electric field gradients (6 atoms, 2,925 k-points): 9 s on 16 vCPUs (Intel Xeon).", "r²SCAN single point with electric field gradients (6 atoms, 11×11×11 k-mesh): 10 s on 4 vCPUs (AMD EPYC).", "r²SCAN single point (6 atoms, 648 k-points): 10 s on 4 vCPUs (AMD EPYC).", "Together these used 3.7 vCPU-minutes."]}}